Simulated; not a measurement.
{"formula": "RbFeH4", "space_group": "C2/m", "property": "effective masses", "method": {"name": "r²SCAN without spin–orbit coupling or phonons, as the bare bands' conductivity masses, averaged over each edge's carriers at 300 K", "program": "The DFT code and BoltzTraP2 26.3.1", "known_error": "We have no test on magnets or on bands as narrow as its holes', whose masses depend strongly on the functional, and whose real carriers often hop as small polarons."}, "notes": ["A carrier's mass is the harmonic mean over directions.", "The distance to the next band is the least at one k-point, among the states within 0.1 eV of the edge.", "The moments are held in their order, which a real crystal may have lost at 300 K. Another order, even of nearly the same energy, can halve or double a heavy mass.", "Values are capped at 50 mₑ. A heavier mass is only rough, and the interpolation's noise can make it far too light.", "The remaining notes are on the crystal's structure and ground state.", "r²SCAN can choose the wrong magnetic order, or give one to a crystal that really has none.", "r²SCAN puts the magnetic metals Cr, Fe and Co too low in energy beside many of their compounds, so this crystal's energy above the hull may be too high."], "caution": "Some of these results are doubtful; see the notes after them.", "structure": {"cell": {"a": 11.172, "b": 6.056, "c": 4.543, "beta": 102.14}, "sites": [["Rb", "4i", 0.1783, 0, 0.1789], ["Fe", "4i", 0.4746, 0, 0.7275], ["H", "4g", 0, 0.3161, 0], ["H", "4i", 0.3419, 0, 0.7691], ["H", "8j", 0.0765, 0.3417, 0.5699]], "relaxed_in": "r²SCAN", "starting_structure": "a calculated one from the Alexandria database"}, "values": {"electron_mass_mₑ": 1.9, "electron_masses_by_direction_mₑ": {"along c": 0.65, "normal to the bc plane": 37, "along b": "over 50"}, "electron_density_of_states_mass_mₑ": 7.9, "effective_density_of_conduction_states_at_300_K_per_cm3": 5.6e+20, "distance_to_the_next_conduction_band_of_its_spin_eV": 0.18, "hole_mass_mₑ": 5.5, "hole_masses_by_direction_mₑ": {"along c": 1.9, "normal to the bc plane": "over 50", "along b": "over 50"}, "hole_density_of_states_mass_mₑ": 9.5, "effective_density_of_valence_states_at_300_K_per_cm3": 7.4e+20, "distance_to_the_next_valence_band_of_its_spin_eV": 0.19}, "ground_state": {"method": "r²SCAN", "program": "dft", "energy_above_hull_meV_per_atom": 72, "magnetic_order": "antiferromagnetic"}, "notes_on_the_results": {"notes": ["Electrons: 0.65 mₑ along c, 37.2 normal to the bc plane and 120 along b, with a harmonic mean of 1.90. Their density-of-states mass, with all bands and valleys, is 7.92 mₑ. At the edge's own wavevector, the next band of its spin lies 0.22 eV higher. Among the states within 0.1 eV of the edge, that vertical distance falls to about 0.18 eV.", "Holes: 1.86 mₑ along c, 150 normal to the bc plane and 360 along b, with a harmonic mean of 5.47. Their density-of-states mass, with all bands and valleys, is 9.51 mₑ. At the edge's own wavevector, the next band of its spin lies 0.22 eV lower. Among the states within 0.1 eV of the edge, that vertical distance falls to about 0.19 eV.", "The gap of these bands, 0.41 eV, is well under HSE06's, 0.92, but HSE06 can overstate the gaps of such compounds, so either may be the nearer.", "The real crystal may be a metal, without these band edges.", "The magnetic cell is twice as large as the crystal's primitive cell. That folds the bands, so the next band can be the same one, brought from another wavevector.", "The remaining notes are on the crystal's structure and ground state.", "Another structure of this formula, one from Alexandria in space group P-1, lies 23 meV per atom below the crystal.", "Without a U, the gap in r²SCAN of a compound with moments on an open d shell can be several times too narrow."]}, "run_times": {"this_property": ["r²SCAN single point with band energies, 5 runs (24 atoms, 288 k-points, spin-polarised): from 34 s (bands at 91 k-points) to 64 s (bands at 320 k-points) on 16 vCPUs (Intel Xeon), summing to 4.2 min.", "BoltzTraP2, band interpolation and Boltzmann transport (24 atoms, 10 bands, 596 irreducible k-points): 11 s on 4 vCPUs (AMD EPYC).", "Together these used 69 vCPU-minutes."]}}